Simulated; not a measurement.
{"formula": "PtHg2", "space_group": "P4/mmm", "property": "the elastic constants, and the bulk, shear and Young's moduli, in a hybrid", "method": {"name": "small strains in a hybrid, starting from the crystal as relaxed in r²SCANh", "program": "dft", "run_in": "r²SCANh", "as_run": ["The DFT code strained the relaxed crystal in r²SCANh. Its stresses are corrected for a coarse k-mesh by runs of r²SCAN. r²SCAN has next to no gap there, so a second coarse mesh checks that correction. With unscreened exchange a metal's shear constants may be further off."], "by_quantity": ["bulk modulus: r²SCANh, Hill's mean"], "in_general": "The crystal is strained slightly along each independent direction, in the hybrid that relaxed it and its own magnetic order. Each cell's atoms are relaxed on a coarse k-mesh, and r²SCAN's change of stress on a fine one corrects for that, except in a magnetic or correlated insulator, or where a strain nearly closes r²SCAN's gap. The moduli are Hill's means at 0 K. The DFT code relaxes the crystal and each strained cell's atoms, and gives the stresses. Our own scripts combine them and fit the constants."}, "caution": "Some of these results are doubtful; see the notes after them.", "values": {"bulk_modulus_in_GPa": 104, "shear_modulus_in_GPa": 32, "Young's_modulus_in_GPa": 87}, "structure": {"cell": {"a": 4.742, "c": 2.953}, "sites": [["Pt", "1a", 0, 0, 0], ["Hg", "2e", 0, 0.5, 0.5]], "relaxed_in": "r²SCANh", "starting_structure": "a measured one from the Crystallography Open Database"}, "notes_on_the_results": {"notes": ["The DFT code strained the relaxed crystal in r²SCANh. Its stresses are corrected for a coarse k-mesh by runs of r²SCAN. r²SCAN has next to no gap there, so a second coarse mesh checks that correction. With unscreened exchange a metal's shear constants may be further off.", "Elastic constants in GPa (atoms relaxed under strains of about 2%, x along a and y in the plane of a and b): C₁₁ = 165, C₁₂ = 42.0, C₁₃ = 84.0, C₃₃ = 218, C₄₄ = 34.3, C₆₆ = 10.0.", "A polycrystal, by Hill's mean: bulk modulus 104 GPa, shear modulus 32.0 GPa, Young's modulus 87.0 GPa, Poisson's ratio 0.36. The crystal is so anisotropic that the mean is only a rough guide, since Reuss's and Voigt's bounds put the shear modulus between 25.6 and 38.3 GPa.", "With 512 k-points on the coarse mesh in place of 539, the bulk and shear moduli are 105 and 32.0 GPa, and single strains' stiffnesses move by up to 6%.", "Held at r²SCANh's lattice and not its own, and with its atoms relaxed, r²SCAN gives a bulk modulus of 105 GPa and a shear modulus of 29.9 GPa."], "on_the_method": {"caveats": ["With 512 k-points on the coarse mesh in place of 539, the bulk and shear moduli are 105 and 32.0 GPa, and single strains' stiffnesses move by up to 6%."]}}, "run_times": {"this_calculation": ["r²SCAN relaxation in a fixed cell for the elastic constants, 5 runs (3 atoms, 6,400 k-points, 1 step): 12 to 37 s each on 16 vCPUs, summing to 1.7 min.", "r²SCANh relaxation in a fixed cell for the elastic constants, 4 runs (3 atoms, 539 k-points, 1 step): 54 s to 3.8 min each on 16 vCPUs, summing to 7.3 min.", "r²SCAN single point for the elastic constants, 9 runs (3 atoms): from 3 s (539 k-points) to 49 s (6,400 k-points) on 4 vCPUs, summing to 87 s.", "r²SCAN single point for the elastic constants, 3 runs (3 atoms, 6,400 k-points): 19 to 39 s each on 16 vCPUs (Intel Xeon), summing to 82 s.", "r²SCANh single point for the elastic constants, 4 runs (3 atoms, 512 k-points): 49 s to 2.3 min each on 16 vCPUs, summing to 5.8 min.", "Together these used 4.4 vCPU-hours."]}}